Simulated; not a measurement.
{"formula": "C14H17N3O4S", "space_group": "P-1", "property": "band gap", "method": {"name": "HSE06, without phonons or spin–orbit coupling, but for the values that name the coupling", "program": "dft", "known_error": ""}, "notes": ["HSE06's band edges were sought on its k-mesh, at points where the ground state's bands lie at or near their edges, and where its own levels pointed to a narrower gap. So a place that symmetry doesn't fix is usually taken from those bands, and is only rough.", "Coordinates of k are in the reciprocal axes of the conventional cell."], "structure": {"cell": {"a": 8.203, "b": 8.661, "c": 11.997, "alpha": 100.14, "beta": 106.6, "gamma": 112.6}, "sites": [["C", "2i", 0.0737, 0.2118, 0.1322], ["C", "2i", 0.0871, 0.9502, 0.391], ["C", "2i", 0.0835, 0.1353, 0.2244], ["C", "2i", 0.082, 0.3707, 0.9489], ["C", "2i", 0.0818, 0.7732, 0.066], ["C", "2i", 0.0933, 0.4468, 0.8497], ["C", "2i", 0.0821, 0.0087, 0.7885], ["C", "2i", 0.0934, 0.8516, 0.9731], ["C", "2i", 0.241, 0.4507, 0.0671], ["C", "2i", 0.239, 0.5519, 0.4086], ["C", "2i", 0.2548, 0.0729, 0.8912], ["C", "2i", 0.2592, 0.9969, 0.9825], ["C", "2i", 0.2802, 0.5463, 0.8398], ["C", "2i", 0.3881, 0.9425, 0.6521], ["H", "2i", 0.0437, 0.5124, 0.6457], ["H", "2i", 0.0519, 0.8555, 0.4398], ["H", "2i", 0.1445, 0.0843, 0.4528], ["H", "2i", 0.1925, 0.9411, 0.3549], ["H", "2i", 0.2181, 0.1866, 0.3014], ["H", "2i", 0.2057, 0.8306, 0.1518], ["H", "2i", 0.2915, 0.4646, 0.7645], ["H", "2i", 0.2372, 0.8576, 0.6327], ["H", "2i", 0.2922, 0.6683, 0.8206], ["H", "2i", 0.4006, 0.5793, 0.923], ["H", "2i", 0.3801, 0.1848, 0.897], ["H", "2i", 0.3791, 0.6508, 0.3043], ["H", "2i", 0.3882, 0.0487, 0.0646], ["H", "2i", 0.4026, 0.9542, 0.5654], ["H", "2i", 0.43, 0.073, 0.7122], ["H", "2i", 0.5113, 0.6142, 0.4293], ["H", "2i", 0.453, 0.7523, 0.668], ["O", "2i", 0.0892, 0.0977, 0.7071], ["O", "2i", 0.2355, 0.3534, 0.147], ["O", "2i", 0.38, 0.5956, 0.1065], ["O", "2i", 0.4906, 0.1226, 0.2859], ["N", "2i", 0.0718, 0.532, 0.3302], ["N", "2i", 0.0705, 0.5878, 0.231], ["N", "2i", 0.3957, 0.6312, 0.387], ["S", "2i", 0.2423, 0.4754, 0.5303]], "relaxed_in": "r²SCAN+rVV10", "starting_structure": "a measured one from the Crystallography Open Database"}, "values": {"band_gap_eV": 2.82, "gap_type": "indirect", "valence_top_at": "zone-boundary point k = (0.5, 0, −0.5)", "conduction_bottom_at": "zone-boundary point k = (0, 0.5, 0)", "least_direct_gap_eV": 2.89, "least_direct_gap_at": "near k = (0.3, 0.2, −0.37)", "band_gap_with_spin_orbit_eV": 2.82}, "ground_state": {"method": "r²SCAN+rVV10", "program": "dft", "energy_above_hull_meV_per_atom": 229, "band_gap_eV": 2.18, "magnetic_order": "none"}, "notes_on_the_results": {"notes": ["Spin–orbit coupling doesn't change the gap in r²SCAN on this structure, and so is taken not to change HSE06's.", "The remaining notes are on the crystal's structure and ground state.", "Its volume ends 9% smaller than in the measured structure from which it began. The calculation leaves out thermal and zero-point expansion."]}, "run_times": {"this_property": ["HSE06 single point with band energies (78 atoms, 12 k-points, bands at 7 k-points): 51 s on 32 vCPUs (Intel Xeon).", "r²SCAN single point, 2 runs (78 atoms): 17 s (60 k-points) and 29 s (18 k-points) on 16 vCPUs.", "r²SCAN single point with band energies, 3 runs (78 atoms, 18 k-points): from 18 s (bands at 68 k-points) to 72 s (bands at 95 k-points) on 16 vCPUs, summing to 2.4 min.", "r²SCAN+SOC single point with band energies (78 atoms, 18 k-points, with a search for the band edges over many further k-points): 37 s on 16 vCPUs (Intel Xeon).", "Together these used 88 vCPU-minutes.", "Of these, the runs added for a study of the band edges with spin–orbit coupling (methods run: r²SCAN, r²SCAN+SOC) used 61 vCPU-minutes.", "A calculation may also rest on runs that weren't added for it."]}}